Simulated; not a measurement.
{"formula": "Sc3Cu4Ge2Si2", "space_group": "Immm", "property": "electron–phonon coupling and superconductivity", "method": {"name": "Harmonic phonons and their coupling to the electrons by linear response in r²SCAN, without spin–orbit coupling, and then the isotropic Eliashberg equations, with an assumed μ* of 0.13, the conventional value (arXiv:cond-mat/9604124), which we take at the phonons' root mean square energy", "program": "dft", "known_error": "In our tests on 39 superconductors it gave 0.3 to 5.5 times the measured transition temperature, and typically 1.3 times, on 20 its λ was typically 1.5 times the value inferred from experiment, and a few metals that hardly superconduct, or don't, got transitions of up to 12 K."}, "notes": ["The mesh of phonons stands for a supercell 12 Å wide. The electrons' smearing of 0.4 eV, with which the phonons were calculated, can hide a weak charge-density wave. For the sums over the Fermi surface, the phonons and their coupling were interpolated onto a much denser mesh.", "A transition temperature of zero means that none was found down to 0.1 K."], "caution": "Some of these results are doubtful; see the notes after them.", "values": {"electron_phonon_coupling_lambda": 0.13, "lambda_by_the_element_that_moves": {"Sc": 0.03, "Cu": 0.05, "Ge": 0.02, "Si": 0.02}, "three_lowest_branches_share_of_lambda_percent": 15, "most_strongly_coupled_share_of_the_zone_that_gives_half_of_lambda_percent": 35, "superconducting_temperature_K": 0.0, "superconducting_temperature_at_other_mu_star_K": {"0.10": 0, "0.16": 0}, "superconducting_temperature_anisotropic_K": 0.0, "sommerfeld_coefficient_with_phonon_enhancement_mJ_per_K2_per_mol_of_formula_units": 4.9, "states_of_both_spins_at_fermi_level_per_eV_per_atom": 0.17, "plasma_energy_eV": 3.2, "root_mean_square_fermi_speed_1e6_m_per_s": 0.59, "coupling_weighted_logarithmic_mean_phonon_energy_meV": 21, "coupling_weighted_root_mean_square_phonon_energy_meV": 25, "lambda_times_mean_square_phonon_energy_meV2": 81, "phonon_energy_below_which_half_of_lambda_lies_meV": 23, "highest_phonon_energy_meV": 49}, "structure": {"cell": {"a": 3.954, "b": 6.444, "c": 13.167}, "sites": [["Sc", "2a", 0, 0, 0], ["Sc", "4j", 0.5, 0, 0.3726], ["Cu", "8l", 0, 0.3061, 0.3232], ["Ge", "4h", 0, 0.1948, 0.5], ["Si", "4i", 0, 0, 0.2166]], "relaxed_in": "r²SCAN", "starting_structure": "a calculated one from the Open Quantum Materials Database"}, "ground_state": {"method": "r²SCAN", "program": "dft", "energy_above_hull_meV_per_atom": 0, "magnetic_order": "none"}, "notes_on_the_results": {"notes": ["The density of states is averaged over much less than 0.1 eV, and a mean over that range differs from it.", "With an eighth of the points on the mesh for the Fermi surface, λ comes out within 1%. The full mesh's density of states is within 3% of the converged one. The phonons' own mesh wasn't refined. The phonons were calculated directly at none of the wavevectors that would double the primitive cell, so an instability there could be missed."]}, "run_times": {"this_property": ["r²SCAN single point, 2 runs (11 atoms): 10 s (72 k-points) and 44 s (540 k-points) on 4 vCPUs (Intel Xeon).", "r²SCAN relaxation (11 atoms, 240 k-points, 3 steps): 14 s on 16 vCPUs (Intel Xeon).", "r²SCAN DFPT electron–phonon coupling with its ground state, Boltzmann resistivity and Eliashberg equations (11 atoms, 243 k-points, 9-point q-mesh, 4,608-point fine k- and q-mesh): 60 min on 60 vCPUs (Intel Xeon).", "Together these used 60 vCPU-hours."]}}